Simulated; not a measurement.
{"formula": "NaZnPO4", "space_group": "P2_1/c", "property": "refractive index and optical absorption", "method": {"name": "r²SCAN by independent particles, moved to HSE06's gap, without excitons, local fields, phonons or spin–orbit coupling", "program": "dft", "known_error": "In our tests on 54 crystals with direct gaps over 1.2 eV, it missed the refractive index measured below the gap by 3% on average, while Abbe numbers were about a quarter too high, and absorption near the edge was often only half the measured."}, "notes": ["The remaining notes are on the crystal's structure and ground state.", "The gap in r²SCAN is typically 20 to 30% too narrow, by our tests."], "structure": {"cell": {"a": 5.201, "b": 9.957, "c": 8.991, "beta": 124.95}, "sites": [["Na", "4e", 0.2007, 0.1164, 0.4841], ["Zn", "4e", 0.3019, 0.6699, 0.5068], ["P", "4e", 0.4202, 0.0983, 0.2195], ["O", "4e", 0.1126, 0.1265, 0.202], ["O", "4e", 0.3055, 0.6441, 0.087], ["O", "4e", 0.4164, 0.1745, 0.0701], ["O", "4e", 0.4724, 0.553, 0.714]], "relaxed_in": "r²SCAN", "starting_structure": "a calculated one from the Materials Project"}, "values": {"refractive_index_at_long_wavelengths": 1.54, "electronic_permittivity": 2.37, "refractive_index_at_589_nm": 1.55, "birefringence_at_long_wavelengths": 0.005, "birefringence_at_589_nm": 0.005, "abbe_number": 70, "onset_of_direct_absorption_at_1_per_μm_eV": 6.63, "onset_above_band_gap_eV": 0.76, "onset_of_direct_absorption_at_10_per_μm_eV": 7.47, "direct_absorption_at_589_nm_per_μm": 0, "efficiency_of_an_ideal_solar_cell_0.5_μm_thick_by_direct_absorption_percent": 0.0}, "ground_state": {"method": "r²SCAN", "program": "dft", "energy_above_hull_meV_per_atom": 0, "magnetic_order": "none"}, "notes_on_the_results": {"notes": ["Every transition is moved up by 1.30 eV, which makes the least direct gap 5.90 eV, as in HSE06. The band gap in HSE06 is 5.87 eV, and without phonons nothing is absorbed between the two.", "The transition across r²SCAN's least direct gap, at Γ, is forbidden or nearly so: its Kane energy 2|p|²/m is under 0.01 eV. The first transition at that point whose mean Kane energy is 1 eV or more lies 1.05 eV higher.", "Direct absorption that is under 1 per μm, but can still matter in a thick piece, begins at the least direct gap of 5.90 eV.", "Some polarisation reaches 1 per μm at 6.54 eV, and at 6.81 eV all of them do, a spread of 0.28 eV. The first polarisation lies along b and the last at 24° from c, 90° apart.", "The onsets share the error of HSE06's gap. In our tests on crystals other than halides to which it gave 4 to 6 eV, HSE06 missed 14 measured band gaps by 0.4 eV on average, nearly always too narrow, and 28 edges of absorption by as much, either way."]}, "run_times": {"this_property": ["HSE06 single point with band energies (28 atoms, 12 k-points, bands at 5 k-points): 54 s on 16 vCPUs (Intel Xeon).", "r²SCAN single point with independent-particle optics (28 atoms, 48 k-points, 83 empty bands): 11 min on 4 vCPUs (AMD EPYC).", "r²SCAN single point with independent-particle optics (28 atoms, 48 k-points, 1 k-point for the optics, 53 empty bands): 14 s on 16 vCPUs (AMD EPYC).", "Together these used 62 vCPU-minutes."]}}